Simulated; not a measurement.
{"formula": "Ac2MgCoO6", "space_group": "Fm-3m", "property": "effective masses", "method": {"name": "r²SCAN+U without spin–orbit coupling or phonons, as the bare bands' conductivity masses, averaged over each edge's carriers at 300 K", "program": "The DFT code and BoltzTraP2 26.3.1"}, "notes": ["The distance to the next band is the least at one k-point, among the states within 0.1 eV of the edge.", "The masses are averaged over magnetic domains.", "Spin–orbit coupling on its heavy atoms can change the masses markedly.", "The moments are held in their order, which a real crystal may have lost at 300 K. Another order, even of nearly the same energy, can halve or double a heavy mass.", "These masses can depend strongly on the U, and with the same U two codes differed by a quarter in one of our tests. Real carriers in such a crystal may hop as small polarons, which are left out.", "The remaining notes are on the crystal's structure and ground state.", "In our tests on oxides, the gap in r²SCAN with a U missed measured ones by 0.5 eV on average, and was about as often too wide as too narrow.", "With spin–orbit coupling a gap in r²SCAN+U is usually too narrow, so it needn't be nearer the real one than the gap without.", "r²SCAN+U can choose the wrong magnetic order, or give one to a crystal that really has none."], "caution": "Some of these results are doubtful; see the notes after them.", "structure": {"cell": {"a": 7.825}, "sites": [["Mg", "4a", 0, 0, 0], ["Co", "4b", 0.5, 0.5, 0.5], ["Ac", "8c", 0.25, 0.25, 0.25], ["O", "24e", 0.2597, 0, 0]], "relaxed_in": "r²SCAN+U (U = 2.3 eV on Co)", "starting_structure": "a calculated one from the Alexandria database"}, "values": {"electron_mass_mₑ": 32, "electron_density_of_states_mass_mₑ": 19, "effective_density_of_conduction_states_at_300_K_per_cm3": 2.1e+21, "distance_to_the_next_conduction_band_of_its_spin_eV": 0.01, "hole_mass_mₑ": 3.8, "hole_density_of_states_mass_mₑ": 7.1, "effective_density_of_valence_states_at_300_K_per_cm3": 4.8e+20, "distance_to_the_next_valence_band_of_its_spin_eV": 0.0}, "ground_state": {"method": "r²SCAN+U", "program": "dft", "energy_above_hull_meV_per_atom": 0, "magnetic_order": "antiferromagnetic"}, "notes_on_the_results": {"notes": ["The magnetic cell is twice as large as the crystal's primitive cell. That folds the bands, so the next band can be the same one, brought from another wavevector."], "on_the_method": {"known_error": "We have no test on magnets or on bands as narrow as its electrons' and holes', whose masses depend strongly on the functional and the U, and whose real carriers often hop as small polarons."}}, "run_times": {"this_property": ["r²SCAN+U single point with band energies, 6 runs (20 atoms, 200 k-points, spin-polarised): from 40 s (bands at 2 k-points) to 2.4 min (bands at 320 k-points) on 16 vCPUs (Intel Xeon), summing to 8.4 min.", "BoltzTraP2, band interpolation and Boltzmann transport (20 atoms, 28 bands, 606 irreducible k-points): 10 s on 4 vCPUs (AMD EPYC).", "Together these used 2.2 vCPU-hours."]}}